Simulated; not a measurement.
{"formula": "RbIn5S8", "space_group": "C2/m", "property": "point defect", "of": {"defect": "interstitial In"}, "method": {"name": "r²SCAN supercell at one k-point, searched from several starting structures in PBEsol, corrected for its size, and set against HSE06's band edges", "program": "VASP 6.6.1, with our DFT code for the band edges and the permittivity, and pydefect 0.10.1 for the correction"}, "notes": ["Charges from +3 to +1 were calculated, in a supercell of 56 atoms whose images lie 11.2 Å apart. There, at one mean-value k-point, away from Γ, VASP relaxed eight defect structures with PBEsol, and then, with r²SCAN, the best at each charge that the defect held. A relaxation stops, often at its first step in the second functional, once it is predicted to gain under 4 meV more in the first or 8 meV in the second, and that gain is counted. One that runs out of steps may have up to 50 meV left. The size correction (after Kumagai and Oba) uses a static permittivity of 16 to 29 by axis.", "Each charge's spin was chosen at a k-point that splits degenerate levels, and in PBEsol unless another came close there, so a higher one may be the true one. Only its likeliest places were calculated, so a lower one may have been missed. Only the nearest neighbours are listed, so longer bonds may be left out.", "The remaining notes are on the crystal's structure and ground state.", "The gap in r²SCAN is typically 20 to 30% too narrow, by our tests."], "caution": "Some of these results are doubtful; see the notes after them.", "structure": {"cell": {"a": 19.122, "b": 3.883, "c": 9.346, "beta": 103.11}, "sites": [["Rb", "2a", 0, 0, 0], ["In", "2d", 0, 0.5, 0.5], ["In", "4i", 0.1484, 0, 0.4224], ["In", "4i", 0.2111, 0, 0.8389], ["S", "4i", 0.0837, 0, 0.6313], ["S", "4i", 0.2634, 0, 0.3469], ["S", "4i", 0.3345, 0, 0.0209], ["S", "4i", 0.4264, 0, 0.705]], "relaxed_in": "r²SCAN", "starting_structure": "a calculated one from the Materials Project"}, "values": {"host_band_gap_eV": 2.33, "stable_charges": [3, 1], "further_charges_may_be_stable": true, "transition_levels": [{"charges": "+3/+1", "above_valence_band_eV": 1.67, "below_conduction_band_eV": 0.66}], "formation_energy_with_fermi_level_at_valence_band_top_eV": {"+3": -3.38, "+2": -1.71, "+1": -0.04}, "formation_energy_with_fermi_level_in_mid_gap_eV": 0.12, "growth_for_these_energies": {"favours_the_defect": "most", "chemical_potentials_from_elements_at_0_K_eV": {"In": -0.49}, "in_equilibrium_with": ["solid RbIn₃S₅ from the Materials Project", "solid RbIn₇S₉ from OQMD"]}, "opposite_growth": {"chemical_potentials_from_elements_at_0_K_eV": {"In": -1.92}, "in_equilibrium_with": ["elemental S", "solid RbIn₃S₅ from the Materials Project"], "adds_to_formation_energy_eV": 1.43}, "capture_of_a_carrier": {"charge_before": 1, "captures": "hole", "zero_phonon_line_eV": 1.67, "relaxation_energy_eV": 0.47, "mean_phonon_energy_meV": 28, "huang_rhys_factor": 16.5, "classical_barrier_to_nonradiative_capture_eV": 0.76, "emission_peak_if_radiative_eV": 1.2, "emission_width_at_300_K_eV": 0.38}}, "ground_state": {"method": "r²SCAN", "program": "our DFT code", "energy_above_hull_meV_per_atom": 0, "magnetic_order": "none"}, "notes_on_the_results": {"notes": ["Aligned by the mean electrostatic potential, HSE06's valence-band top lies 0.36 eV below r²SCAN's, and its conduction-band bottom 0.05 eV above r²SCAN's, whose gap is 1.93 eV with the supercell's settings. Unless it is said below, a deep level stays put while those edges move, so its depth changes by that edge's shift.", "The level (+3/+1) takes more than one electron at once, but there the charge +2 lies 0.00 eV higher, so near that a negative U isn't shown.", "At a charge of +3, it has 5 S at 2.50 to 2.67 Å, and one Rb atom has moved 0.8 Å away from it. At a charge of +1, it has 5 S at 2.70 to 2.93 Å, 1 In at 3.20 Å and 1 Rb at 3.27 Å, and one Rb atom has moved 0.9 Å away from it.", "From its element at 0 K, whatever else that would form, it costs 0.49 eV less.", "At a charge of +1 the defect can capture a hole from the valence-band top, which frees 1.67 eV. The atoms then move, by 2.9 amu^½ Å in mass-weighted distance, and give 0.47 eV to phonons, so the emission peaks at 1.20 eV. Of that relaxation, 0.20 eV is the correction for the cell's size, mostly for the ions' polarisation beyond it. The motion and its forces are only those within the cell. By the forces that set off that motion, the phonons' mean energy is 28 meV, and so the Huang–Rhys factor is 17. That makes the band 0.27 eV wide at half its height in the cold, and 0.38 eV at 300 K. The two states' parabolas cross 0.76 eV up, which is the classical barrier to capture without light. Any error in HSE06's gap passes into these energies. This capture is at the level (+2/+1), 1.67 eV above the valence-band top and 0.66 eV below the conduction-band bottom. That isn't among the levels above, since the state at a charge of +2 misses being stable by 0.00 eV where it comes nearest. In that state, with one unpaired electron and 35% of the atoms' spin on one In, it has 5 S at 2.57 to 2.82 Å, and one Rb atom has moved 0.8 Å away from it. Stiff modes rule the phonons' mean energy, so the Huang–Rhys factor is a lower bound. The hole is taken from its band's edge, though by this method it first traps itself in this crystal, by 0.22 eV, which would lower the zero-phonon line by as much. In our tests in GaN, this method's emission peaks were 0.15 to 0.9 eV too low.", "No run was made at a negative charge, since the search stops where PBEsol shows no level of the defect's own for more electrons, so such a state isn't ruled out.", "No charge more negative than +1 was calculated. The defect may rearrange again to take more carriers, so which of those are stable isn't known.", "These numbers aren't settled, and are only for information. With the Fermi level at the valence-band top, the formation energy came out at 2.29 eV at a charge of 0. Counted from the valence-band top, the runs put the level (+1/0) at 2.33 eV.", "With the Fermi level less than 1.13 eV above the valence-band top its energy is below zero, so it would form until it had pushed the Fermi level back."], "on_the_method": {"known_error": "This sort of defect wasn't checked systematically, but donors' levels deeper than 0.1 eV were 0.4 eV from measured ones on average, and anion vacancies' 0.6 eV; formation energies were 0.5 eV off for Schottky and Frenkel pairs, nearly all in halides, and a like calculation of neutral oxygen vacancies was 0.8 eV off."}}, "run_times": {"this_property": ["Our DFT code, r²SCAN single point (14 atoms, 24 k-points): 11 s on 4 vCPUs (Intel Xeon).", "Our DFT code, HSE06 single point with band energies (14 atoms, 36 k-points, bands at 3 k-points): 2.3 min on 16 vCPUs (Intel Xeon).", "Our DFT code, r²SCAN single point with band energies (14 atoms, 60 k-points, bands at 4 k-points): 16 s on 4 vCPUs (Intel Xeon).", "Our DFT code, r²SCAN DFPT Γ-point phonons, permittivity and Born charges with their ground state (14 atoms, 60 k-points, further k-points of its own for the field's response): 54 s on 16 vCPUs (AMD EPYC).", "Our DFT code, r²SCAN DFPT Γ-point phonons with their ground state (14 atoms, 192 k-points): 65 s on 16 vCPUs (AMD EPYC).", "pydefect, finite-size charge corrections, 13 runs: 2 to 3 s each on 4 vCPUs, summing to 27 s.", "Its runs, timed or not, include those on the perfect crystal, and any on an element, but not those behind its hull of competing phases."]}}